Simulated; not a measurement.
{"formula": "SrRhZn2", "space_group": "Cmcm", "property": "relaxed structure and formation energy", "method": {"name": "r²SCAN", "program": "dft", "known_error": "On alloys and other crystals with few anions or none in our tests, it missed measured formation enthalpies by 0.05 eV per atom and volumes by 1.5% on average. Its competing phases and elements may have used any of our builds. Put on one zero, their energies agreed within 0.13 meV per atom in nine of ten, but about one magnetic run in fifty ended in another state."}, "notes": ["A learned potential took the relaxation's first steps, and DFT finished it. No distortion of lower symmetry was looked for, except any that an order of spins or orbitals brings, so the crystal may be unstable against one.", "The hull is built from a list of measured and predicted phases of these elements, in the same method. Most of those were relaxed by a learned potential and then loosely by DFT, which in a few left the potential's cell as it was.", "In our tests the cohesive energies of 22 transition metals missed by 0.4 eV per atom on average, and a compound carries its elements' errors in proportion.", "The states at the Fermi level are averaged over about 0.1 eV.", "The formation energy is relative to fcc Sr (ferromagnetic in r²SCAN, unlike the real metal; the moments lower that metal by about 8 meV per Sr atom), fcc Rh and hcp Zn."], "structure": {"cell": {"a": 4.166, "b": 11.055, "c": 7.356}, "sites": [["Sr", "4c", 0, 0.0527, 0.25], ["Rh", "4c", 0, 0.7743, 0.25], ["Zn", "8f", 0, 0.3221, 0.0642]], "relaxed_in": "r²SCAN", "before_relaxation": {"source": "a calculated one from the Open Quantum Materials Database", "space_group": "Cmcm", "cell": {"a": 4.216, "b": 11.051, "c": 7.366}, "sites": [["Sr", "4c", 0, 0.057, 0.25], ["Rh", "4c", 0, 0.7779, 0.25], ["Zn", "8f", 0, 0.3285, 0.0626]]}}, "values": {"formation_energy_eV_per_atom": -0.407, "energy_above_hull_meV_per_atom": 8, "cohesive_energy_eV_per_atom": 2.95, "band_gap_eV": 0.0, "states_at_fermi_level_per_eV_per_atom": 0.47, "unenhanced_sommerfeld_coefficient_mJ_per_K2_per_mol_of_atoms": 1.11, "density_g_per_cm3": 6.3, "volume_Å3_per_atom": 21.17, "magnetic_order": "none", "dimensions_of_bonding": 3, "is_polar": false, "nearest_neighbours_Å": {"Rh–Zn": 2.55, "Sr–Rh": 3.08}, "neighbours": {"Sr": "3 Rh (1 at 3.08 and 2 at 3.22 Å), 10 Zn (2 at 3.28, 4 at 3.41 and 4 at 3.56 Å) and 2 Sr at 3.86 Å", "Rh": "6 Zn at 2.55 Å and 3 Sr (1 at 3.08 and 2 at 3.22 Å)", "Zn": "3 Rh at 2.55 Å, 3 Zn (1 at 2.73 and 2 at 2.79 Å) and 5 Sr (1 at 3.28, 2 at 3.41 and 2 at 3.56 Å)"}, "lowest_mixture_of_other_formulas": [{"formula": "Sr2Rh2Zn3", "space_group": "C2/m", "share_of_atoms": 0.583, "formation_energy_eV_per_atom": -0.418, "structure_is_from": "Alexandria"}, {"formula": "SrRhZn3", "space_group": "P4/nmm", "share_of_atoms": 0.417, "formation_energy_eV_per_atom": -0.376, "structure_is_from": "OQMD"}], "energy_above_that_mixture_meV_per_atom": -7}, "notes_on_the_results": {"notes": ["The crystal lies 8 meV per atom above another structure of this formula, one from Alexandria in space group Pnma. That structure has a formation energy of −0.416 eV per atom and 20.5 Å³ per atom, and is listed with 32 atoms in its primitive cell. On its own mesh of k-points, that structure's gap is zero in r²SCAN.", "No lower state came from starting with parallel or opposed spins."]}, "run_times": {"relaxation_and_ground_state": ["The learned potential PET-MAD, first guess at the structure, which DFT may not use (8 atoms): 11 s on 4 vCPUs (AMD EPYC).", "r²SCAN single point, 8 runs (8 atoms): from 10 s (240 k-points, light settings) to 27 s (240 k-points, spin-polarised, light settings) on 4 vCPUs (AMD EPYC), summing to 2.2 min.", "r²SCAN single point, 4 runs (16 atoms, spin-polarised, light settings): from 10 s (120 k-points) to 16 s (150 k-points) on 16 vCPUs (AMD EPYC), summing to 49 s.", "r²SCAN relaxation, 2 runs (8 atoms, 5 steps): 10 s (240 k-points) and 13 s (540 k-points) on 16 vCPUs (AMD EPYC).", "r²SCAN single point with band energies (8 atoms, 300 k-points, bands at 244 k-points): 15 s on 16 vCPUs (AMD EPYC).", "Together these used 33 vCPU-minutes."]}}